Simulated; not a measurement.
{"material": "Ca(111) on C(110) (diamond structure)", "family": "metal films on covalent crystals", "design": {"metal": "Ca(111)", "substrate": "diamond(110)"}, "interface": "Ca(111) on C(110) (diamond structure)", "metal_structure": "fcc", "model": "A clean film on a clean face, at 0 K. It is strained to a common cell with at least six of its atoms to a layer, and never to a smaller one or a multiple of that, even where the two lattices match, so it usually meets the face at many different sites. The work of adhesion is the work to part them, or twice the metal's surface energy if that is less. The contact angle follows from it by the Young–Dupré equation.", "method": "r²SCAN+rVV10 with PAW at 450 eV, in the DFT code. The learned potential PET-MAD searched for the face's reconstruction and the film's placing, and DFT relaxed the lowest that it found, with the ceramic's lower half held and the film's outer layers rigid. There is no dipole correction. Each material's crystal and surface energy, and an insulator's band edges, were calculated once beforehand, and aren't among this design's timed runs.", "check_against_measurements": {"summary": "This method failed its check. The work of adhesion was compared with published wetting, mostly read at second hand. Nearly all is of liquid drops, whose works were divided by 0.78, the median ratio of the liquids' measured tensions to the calculated surface energies. On 27 pairs, changes were 0.65 J/m² off, where 0.45 was allowed and predicting none gives 0.61, and the values were 0.7 J/m² too high on average, perhaps because the measured faces were oxidised. Changes of metal on one crystal were 0.44 off, against 0.70, and changes of crystal 0.92, against 0.36. The angle was not scored, and the height and the barrier are unchecked. Only six of the listed crystals were compared, and no film of Sb, Bi or a compound.", "properties": {}}, "work_of_adhesion_J_per_m2": 1.12, "work_to_part_J_per_m2": 3.21, "work_to_part_before_sides_relax_J_per_m2": 3.65, "work_to_part_by_PET_MAD_J_per_m2": 2.9, "given_back_as_sides_relax_J_per_m2": {"film": 0.05, "ceramic": 0.39}, "contact_angle_degrees": 0, "metal_surface_energy_J_per_m2": 0.56, "ceramic_surface_energy_mean_of_both_faces_J_per_m2": 5.98, "first_layer_above_highest_ceramic_atom_angstrom": 1.79, "first_layer_to_nearest_ceramic_atom": {"Ca–C": {"least_angstrom": 2.44, "mean_angstrom": 2.45, "film_atoms": 8, "film_atoms_near_the_least": 8, "near_means_within_angstrom": 0.35}}, "in_the_top_angstrom_of_a_cell_of_the_bare_face": "4 C", "area_angstrom2": 107.4, "film_principal_strains": [0.0472, -0.0381], "angle_as_laid_between_film_shortest_in_plane_bond_and_face_shortest_repeat_degrees": 27.9, "k_mesh": [4, 2, 1], "electron_barrier_with_HSE06_edges_eV": 3.98, "ceramic_HSE06_gap_on_its_mesh_eV": 5.34, "barrier_range_over_the_middle_atoms_eV": 0.23, "barrier_definition": "The bulk's HSE06 conduction edge, lined up on the electrostatic potential at the slab's middle atoms, less the slab's r²SCAN+rVV10 Fermi level. The range is the span of those atoms' line-ups. That span is between single sites of a thin, relaxed slab, and isn't the mean's error. In 173 test designs the innermost atoms alone moved the mean by at most about 0.25 eV.", "bulk_HSE06_and_r2SCAN_edges_seconds_on_16_CPUs": 7, "structure_relaxed_by_PET_MAD": {"cell_angstrom": [[0.0, 7.116, 0.0], [-15.096, 0.0, 0.0], [0.0, 0.0, 30.044]], "elements": ["C", "C", "C", "C", "C", "C", "C", "C", "C", "C", "C", "C", "C", "C", "C", "C", "C", "C", "C", "C", "C", "C", "C", "C", "C", "C", "C", "C", "C", "C", "C", "C", "C", "C", "C", "C", "C", "C", "C", "C", "C", "C", "C", "C", "C", "C", "C", "C", "C", "C", "C", "C", "C", "C", "C", "C", "C", "C", "C", "C", "C", "C", "C", "C", "C", "C", "C", "C", "C", "C", "C", "C", "C", "C", "C", "C", "C", "C", "C", "C", "C", "C", "C", "C", "C", "C", "C", "C", "C", "C", "C", "C", "C", "C", "C", "C", "C", "C", "C", "C", "C", "C", "C", "C", "C", "C", "C", "C", "C", "C", "C", "C", "C", "C", "C", "C", "C", "C", "C", "C", "C", "C", "C", "C", "C", "C", "C", "C", "C", "C", "C", "C", "C", "C", "C", "C", "C", "C", "C", "C", "C", "C", "C", "C", "C", "C", "C", "C", "C", "C", "C", "C", "C", "C", "C", "C", "C", "C", "C", "C", "C", "C", "C", "C", "C", "C", "C", "C", "Ca", "Ca", "Ca", "Ca", "Ca", "Ca", "Ca", "Ca", "Ca", "Ca", "Ca", "Ca", "Ca", "Ca", "Ca", "Ca", "Ca", "Ca", "Ca", "Ca", "Ca", "Ca", "Ca", "Ca", "Ca", "Ca", "Ca", "Ca", "Ca", "Ca", "Ca", "Ca"], "positions_angstrom": [[-6.29, 2.775, 5.503], [-6.29, 6.333, 5.503], [-1.258, 2.775, 5.503], [-1.258, 6.333, 5.503], [-11.321, 2.775, 5.503], [-11.321, 6.333, 5.503], [-8.805, 2.775, 5.503], [-8.805, 6.333, 5.503], [-3.774, 2.775, 5.503], [-3.774, 6.333, 5.503], [-13.837, 2.775, 5.503], [-13.837, 6.333, 5.503], [-7.547, 7.011, 5.5], [-7.547, 3.453, 5.5], [-2.516, 7.011, 5.5], [-2.516, 3.453, 5.5], [-12.579, 7.011, 5.5], [-12.579, 3.453, 5.5], [-10.063, 7.011, 5.5], [-10.063, 3.453, 5.5], [-5.032, 7.011, 5.5], [-5.032, 3.453, 5.5], [-15.095, 7.011, 5.5], [-15.095, 3.453, 5.5], [-10.063, 0.923, 6.558], [-10.063, 4.481, 6.558], [-5.032, 0.923, 6.558], [-5.032, 4.481, 6.558], [-15.095, 0.923, 6.558], [-15.095, 4.481, 6.558], [-7.548, 0.923, 6.558], [-7.548, 4.481, 6.558], [-2.516, 0.923, 6.558], [-2.516, 4.481, 6.558], [-12.579, 0.923, 6.558], [-12.579, 4.481, 6.558], [-6.29, 1.745, 6.558], [-6.29, 5.303, 6.558], [-1.258, 1.745, 6.558], [-1.258, 5.303, 6.558], [-11.321, 1.745, 6.558], [-11.321, 5.303, 6.558], [-8.805, 1.745, 6.558], [-8.805, 5.303, 6.558], [-3.774, 1.745, 6.558], [-3.774, 5.303, 6.558], [-13.837, 1.745, 6.558], [-13.837, 5.303, 6.558], [-6.29, 2.672, 7.852], [-6.29, 6.23, 7.852], [-1.258, 2.672, 7.852], [-1.258, 6.23, 7.852], [-11.322, 2.672, 7.852], [-11.322, 6.23, 7.852], [-8.806, 2.672, 7.852], [-8.806, 6.23, 7.852], [-3.774, 2.672, 7.852], [-3.774, 6.23, 7.852], [-13.838, 2.672, 7.852], [-13.838, 6.23, 7.852], [-7.548, 7.113, 7.852], [-7.548, 3.555, 7.852], [-2.516, 7.113, 7.852], [-2.516, 3.555, 7.852], [-12.58, 7.113, 7.852], [-12.58, 3.555, 7.852], [-10.064, 7.113, 7.852], [-10.064, 3.555, 7.852], [-5.032, 7.113, 7.852], [-5.032, 3.555, 7.852], [-15.095, 7.113, 7.852], [-15.095, 3.555, 7.852], [-10.064, 0.89, 9.108], [-10.064, 4.448, 9.108], [-5.032, 0.89, 9.108], [-5.032, 4.448, 9.108], [0.0, 0.89, 9.108], [0.0, 4.448, 9.108], [-7.548, 0.89, 9.108], [-7.548, 4.448, 9.108], [-2.516, 0.89, 9.108], [-2.516, 4.448, 9.108], [-12.58, 0.89, 9.108], [-12.58, 4.448, 9.108], [-8.806, 1.779, 9.108], [-8.806, 5.337, 9.108], [-3.774, 1.779, 9.108], [-3.774, 5.337, 9.108], [-13.838, 1.779, 9.108], [-13.838, 5.337, 9.108], [-6.29, 1.779, 9.108], [-6.29, 5.337, 9.108], [-1.258, 1.779, 9.108], [-1.258, 5.337, 9.108], [-11.322, 1.779, 9.108], [-11.322, 5.337, 9.108], [-6.291, 2.67, 10.365], [-6.29, 6.228, 10.376], [-1.258, 2.671, 10.367], [-1.259, 6.228, 10.374], [-11.322, 2.672, 10.379], [-11.322, 6.227, 10.366], [-8.805, 2.671, 10.367], [-8.807, 6.228, 10.374], [-3.774, 2.672, 10.379], [-3.774, 6.227, 10.366], [-13.839, 2.67, 10.365], [-13.837, 6.228, 10.376], [-7.548, 7.113, 10.377], [-7.548, 3.558, 10.366], [-2.517, 7.114, 10.365], [-2.516, 3.557, 10.375], [-12.579, 7.114, 10.366], [-12.581, 3.557, 10.373], [-10.065, 7.114, 10.365], [-10.064, 3.557, 10.375], [-5.032, 7.114, 10.366], [-5.033, 3.557, 10.373], [-15.096, 7.113, 10.377], [-15.096, 3.558, 10.366], [-10.065, 0.925, 11.63], [-10.065, 4.463, 11.648], [-5.032, 0.92, 11.632], [-5.031, 4.467, 11.644], [-15.096, 0.902, 11.647], [-15.096, 4.49, 11.633], [-7.549, 0.902, 11.647], [-7.548, 4.49, 11.633], [-2.517, 0.925, 11.63], [-2.518, 4.463, 11.648], [-12.58, 0.92, 11.632], [-12.579, 4.467, 11.644], [-8.806, 1.75, 11.63], [-8.805, 5.319, 11.643], [-3.775, 1.769, 11.648], [-3.774, 5.295, 11.63], [-13.839, 1.745, 11.628], [-13.838, 5.323, 11.647], [-6.291, 1.745, 11.628], [-6.291, 5.323, 11.647], [-1.259, 1.75, 11.63], [-1.258, 5.319, 11.643], [-11.322, 1.769, 11.648], [-11.322, 5.295, 11.63], [-6.296, 2.751, 12.78], [-6.282, 6.285, 12.876], [-1.25, 2.746, 12.797], [-1.267, 6.293, 12.856], [-11.324, 2.696, 12.91], [-11.32, 6.315, 12.774], [-8.798, 2.746, 12.797], [-8.814, 6.293, 12.856], [-3.777, 2.696, 12.91], [-3.773, 6.315, 12.774], [-13.844, 2.751, 12.78], [-13.83, 6.285, 12.876], [-7.55, 7.087, 12.897], [-7.547, 3.47, 12.779], [-2.521, 7.031, 12.78], [-2.508, 3.501, 12.872], [-12.572, 7.038, 12.796], [-12.589, 3.49, 12.852], [-10.068, 7.031, 12.78], [-10.056, 3.501, 12.872], [-5.024, 7.038, 12.796], [-5.042, 3.49, 12.852], [-15.097, 7.087, 12.897], [-15.095, 3.47, 12.779], [-7.624, 12.16, 14.696], [-5.777, 8.436, 14.685], [-11.398, 11.876, 14.693], [-9.566, 8.5, 14.684], [-15.172, 12.16, 14.696], [-13.325, 8.436, 14.685], [-18.946, 11.875, 14.693], [-17.114, 8.501, 14.684], [-7.652, 7.164, 18.159], [-5.764, 10.716, 18.138], [-11.425, 7.151, 18.122], [-9.527, 10.708, 18.141], [-15.2, 7.163, 18.16], [-13.311, 10.714, 18.138], [-18.972, 7.148, 18.122], [-17.075, 10.712, 18.14], [-7.671, 9.319, 21.34], [-5.784, 5.761, 21.34], [-11.445, 9.319, 21.34], [-9.558, 5.761, 21.34], [-15.219, 9.319, 21.34], [-13.332, 5.761, 21.34], [-18.993, 9.319, 21.34], [-17.106, 5.761, 21.34], [-7.671, 11.691, 24.544], [-5.784, 8.133, 24.544], [-11.445, 11.691, 24.544], [-9.558, 8.133, 24.544], [-15.219, 11.691, 24.544], [-13.332, 8.133, 24.544], [-18.993, 11.691, 24.544], [-17.106, 8.133, 24.544]]}, "structure_relaxed_by_DFT": {"cell_angstrom": [[0.0, 7.116, 0.0], [-15.096, 0.0, 0.0], [0.0, 0.0, 30.044]], "elements": ["C", "C", "C", "C", "C", "C", "C", "C", "C", "C", "C", "C", "C", "C", "C", "C", "C", "C", "C", "C", "C", "C", "C", "C", "C", "C", "C", "C", "C", "C", "C", "C", "C", "C", "C", "C", "C", "C", "C", "C", "C", "C", "C", "C", "C", "C", "C", "C", "C", "C", "C", "C", "C", "C", "C", "C", "C", "C", "C", "C", "C", "C", "C", "C", "C", "C", "C", "C", "C", "C", "C", "C", "C", "C", "C", "C", "C", "C", "C", "C", "C", "C", "C", "C", "C", "C", "C", "C", "C", "C", "C", "C", "C", "C", "C", "C", "C", "C", "C", "C", "C", "C", "C", "C", "C", "C", "C", "C", "C", "C", "C", "C", "C", "C", "C", "C", "C", "C", "C", "C", "C", "C", "C", "C", "C", "C", "C", "C", "C", "C", "C", "C", "C", "C", "C", "C", "C", "C", "C", "C", "C", "C", "C", "C", "C", "C", "C", "C", "C", "C", "C", "C", "C", "C", "C", "C", "C", "C", "C", "C", "C", "C", "C", "C", "C", "C", "C", "C", "Ca", "Ca", "Ca", "Ca", "Ca", "Ca", "Ca", "Ca", "Ca", "Ca", "Ca", "Ca", "Ca", "Ca", "Ca", "Ca", "Ca", "Ca", "Ca", "Ca", "Ca", "Ca", "Ca", "Ca", "Ca", "Ca", "Ca", "Ca", "Ca", "Ca", "Ca", "Ca"], "positions_angstrom": [[-6.29, 2.775, 5.503], [-6.29, 6.333, 5.503], [-1.258, 2.775, 5.503], [-1.258, 6.333, 5.503], [-11.321, 2.775, 5.503], [-11.321, 6.333, 5.503], [-8.805, 2.775, 5.503], [-8.805, 6.333, 5.503], [-3.774, 2.775, 5.503], [-3.774, 6.333, 5.503], [-13.837, 2.775, 5.503], [-13.837, 6.333, 5.503], [-7.547, 7.011, 5.5], [-7.547, 3.453, 5.5], [-2.516, 7.011, 5.5], [-2.516, 3.453, 5.5], [-12.579, 7.011, 5.5], [-12.579, 3.453, 5.5], [-10.063, 7.011, 5.5], [-10.063, 3.453, 5.5], [-5.032, 7.011, 5.5], [-5.032, 3.453, 5.5], [-15.095, 7.011, 5.5], [-15.095, 3.453, 5.5], [-10.063, 0.923, 6.558], [-10.063, 4.481, 6.558], [-5.032, 0.923, 6.558], [-5.032, 4.481, 6.558], [-15.095, 0.923, 6.558], [-15.095, 4.481, 6.558], [-7.548, 0.923, 6.558], [-7.548, 4.481, 6.558], [-2.516, 0.923, 6.558], [-2.516, 4.481, 6.558], [-12.579, 0.923, 6.558], [-12.579, 4.481, 6.558], [-6.29, 1.745, 6.558], [-6.29, 5.303, 6.558], [-1.258, 1.745, 6.558], [-1.258, 5.303, 6.558], [-11.321, 1.745, 6.558], [-11.321, 5.303, 6.558], [-8.805, 1.745, 6.558], [-8.805, 5.303, 6.558], [-3.774, 1.745, 6.558], [-3.774, 5.303, 6.558], [-13.837, 1.745, 6.558], [-13.837, 5.303, 6.558], [-6.29, 2.672, 7.852], [-6.29, 6.23, 7.852], [-1.258, 2.672, 7.852], [-1.258, 6.23, 7.852], [-11.322, 2.672, 7.852], [-11.322, 6.23, 7.852], [-8.806, 2.672, 7.852], [-8.806, 6.23, 7.852], [-3.774, 2.672, 7.852], [-3.774, 6.23, 7.852], [-13.838, 2.672, 7.852], [-13.838, 6.23, 7.852], [-7.548, 7.113, 7.852], [-7.548, 3.555, 7.852], [-2.516, 7.113, 7.852], [-2.516, 3.555, 7.852], [-12.58, 7.113, 7.852], [-12.58, 3.555, 7.852], [-10.064, 7.113, 7.852], [-10.064, 3.555, 7.852], [-5.032, 7.113, 7.852], [-5.032, 3.555, 7.852], [-15.095, 7.113, 7.852], [-15.095, 3.555, 7.852], [-10.064, 0.89, 9.108], [-10.064, 4.448, 9.108], [-5.032, 0.89, 9.108], [-5.032, 4.448, 9.108], [0.0, 0.89, 9.108], [0.0, 4.448, 9.108], [-7.548, 0.89, 9.108], [-7.548, 4.448, 9.108], [-2.516, 0.89, 9.108], [-2.516, 4.448, 9.108], [-12.58, 0.89, 9.108], [-12.58, 4.448, 9.108], [-8.806, 1.779, 9.108], [-8.806, 5.337, 9.108], [-3.774, 1.779, 9.108], [-3.774, 5.337, 9.108], [-13.838, 1.779, 9.108], [-13.838, 5.337, 9.108], [-6.29, 1.779, 9.108], [-6.29, 5.337, 9.108], [-1.258, 1.779, 9.108], [-1.258, 5.337, 9.108], [-11.322, 1.779, 9.108], [-11.322, 5.337, 9.108], [-6.291, 2.673, 10.364], [-6.288, 6.231, 10.373], [-1.256, 2.673, 10.366], [-1.26, 6.231, 10.369], [-11.322, 2.674, 10.374], [-11.321, 6.229, 10.364], [-8.803, 2.673, 10.366], [-8.808, 6.231, 10.369], [-3.774, 2.674, 10.374], [-3.773, 6.229, 10.364], [-13.839, 2.673, 10.364], [-13.835, 6.231, 10.373], [-7.548, 7.112, 10.374], [-7.547, 3.556, 10.365], [-2.517, 7.112, 10.365], [-2.514, 3.554, 10.373], [-12.577, 7.112, 10.366], [-12.582, 3.554, 10.369], [-10.065, 7.112, 10.365], [-10.062, 3.554, 10.373], [-5.029, 7.112, 10.366], [-5.034, 3.554, 10.369], [-15.096, 7.112, 10.374], [-15.095, 3.556, 10.365], [-10.066, 0.922, 11.635], [-10.061, 4.459, 11.645], [-5.028, 0.915, 11.637], [-5.035, 4.467, 11.642], [-15.096, 0.9, 11.643], [-15.094, 4.484, 11.636], [-7.548, 0.9, 11.643], [-7.546, 4.484, 11.636], [-2.518, 0.922, 11.635], [-2.513, 4.459, 11.645], [-12.576, 0.915, 11.637], [-12.582, 4.467, 11.642], [-8.802, 1.755, 11.637], [-8.809, 5.319, 11.642], [-3.774, 1.771, 11.645], [-3.773, 5.302, 11.635], [-13.839, 1.748, 11.633], [-13.834, 5.327, 11.645], [-6.291, 1.748, 11.633], [-6.286, 5.327, 11.645], [-1.254, 1.755, 11.637], [-1.261, 5.319, 11.642], [-11.322, 1.771, 11.645], [-11.32, 5.302, 11.635], [-6.296, 2.758, 12.76], [-6.281, 6.288, 12.852], [-1.246, 2.752, 12.778], [-1.268, 6.305, 12.81], [-11.325, 2.712, 12.867], [-11.319, 6.314, 12.76], [-8.793, 2.752, 12.778], [-8.816, 6.305, 12.81], [-3.778, 2.712, 12.867], [-3.771, 6.315, 12.76], [-13.844, 2.758, 12.76], [-13.828, 6.288, 12.852], [-7.55, 7.073, 12.862], [-7.545, 3.469, 12.759], [-2.521, 7.028, 12.763], [-2.507, 3.501, 12.854], [-12.567, 7.035, 12.781], [-12.591, 3.484, 12.813], [-10.069, 7.028, 12.763], [-10.055, 3.501, 12.854], [-5.02, 7.035, 12.781], [-5.043, 3.484, 12.813], [-15.098, 7.073, 12.862], [-15.093, 3.469, 12.759], [-7.672, 12.137, 14.649], [-5.892, 8.392, 14.66], [-11.447, 11.888, 14.652], [-9.672, 8.532, 14.66], [-15.22, 12.137, 14.649], [-13.44, 8.392, 14.66], [-18.995, 11.888, 14.652], [-17.219, 8.532, 14.66], [-7.688, 7.124, 18.041], [-5.788, 10.666, 18.027], [-11.46, 7.105, 18.023], [-9.554, 10.676, 18.039], [-15.236, 7.124, 18.041], [-13.336, 10.666, 18.027], [-19.008, 7.105, 18.023], [-17.101, 10.676, 18.039], [-7.663, 9.314, 21.243], [-5.776, 5.756, 21.243], [-11.437, 9.314, 21.243], [-9.55, 5.756, 21.243], [-15.211, 9.314, 21.243], [-13.324, 5.756, 21.243], [-18.985, 9.314, 21.243], [-17.098, 5.756, 21.243], [-7.663, 11.686, 24.446], [-5.776, 8.128, 24.446], [-11.437, 11.686, 24.446], [-9.55, 8.128, 24.446], [-15.211, 11.686, 24.446], [-13.324, 8.128, 24.446], [-18.985, 11.686, 24.446], [-17.098, 8.128, 24.446]]}, "work_of_adhesion_is_capped": "The calculated work to part is larger than the metal's own work of cohesion, so the work of adhesion is the latter. The work to part is the interface's, and a margin of under about 0.1 J/m² doesn't settle which would break first.", "run_times": ["search of a film's placings with PET-MAD (200 atoms): 127 s on 16 vCPUs (AMD EPYC).", "r²SCAN+rVV10 relaxation of a slab, 5 runs (32 to 200 atoms): 32 to 298 s each on 16 vCPUs (AMD EPYC, Intel Xeon).", "r²SCAN+rVV10 levels of a slab (200 atoms): 81 s on 16 vCPUs (Intel Xeon)."]}